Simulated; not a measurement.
{"material": "amorphous Sr₀.₇Ga₀.₃O₁.₁₅ on GaN", "family": "amorphous insulators on GaN and silicon carbide", "design": {"channel": "GaN", "host": "Sr", "guest": "Ga", "share": 0.3, "nitrogen": 0}, "what": "one periodic stack of amorphous Sr₀.₇Ga₀.₃O₁.₁₅ and GaN(0001), with two interfaces", "formula": "Ga136Sr37H18N120O70", "method": "Quenched from the melt with the learned potential PET-MAD, and partly relaxed in r²SCAN with the channel's inner planes held. The barriers use this stack's line-up, HSE06 edges for the channel, and dielectric-dependent PBE0 edges for the vibrating glass. The channel is two mirrored halves, whose backs are capped with hydrogen and face each other across a gap.", "check_against_measurements": {"summary": "Barriers for holes were compared with 18 photoemission values from three groups, mostly of simple oxides on GaN. A change of insulator within one group's values was 0.63 eV off, against 1.03 eV for predicting no change, but among the metal oxides alone it was hardly better than predicting no change. Barriers for electrons failed the same check (1.6 eV off, no better than no change), and oxynitrides, the interface's own dipole and the other properties are unchecked.", "properties": {"barrier for holes": {"bar": "missed, with an error in a change of 0.63 eV, where 0.5 was allowed and predicting no change gives 1.03", "least_change_taken_as_resolved": "0.65 eV"}}, "failed": {"barrier for electrons": "an error in a change of 1.63 eV, against a bar of 0.50 and 1.60 for predicting no change"}}, "known_limit": "Against 12 measured cases on GaN and SiC, ten of this method's conduction edges were within about 0.8 eV, as often high as low. MgO's was about 3 eV too low, and that of an oxide of Al and Ti 1.5 eV too high. So a change in the barrier for electrons between insulators was no better than predicting none.", "caveats": ["By our own rule, a cell is partly crystallised if its cations' strongest Bragg peak is over half a perfect crystal's. Glassy ones have 0.15 to 0.4 of it, and some lie between.", "The hybrid's gaps of these glasses can miss those of real films by about 2 eV either way. Silica's is 9.9 eV against a measured 8.9 (Afanas'ev and Stesmans, 2000), and MgO's barriers on GaN are 2.3 eV for holes and 0.1 for electrons, against a measured 1.2 and 2.8 (Supardan and colleagues, 2019)."], "quench_ps": 13.8, "partly_crystallised": false, "strongest_bragg_peak_of_the_cations": 0.244, "barriers_ev": {"electrons": 1.339, "holes": 0.504}, "r2scan_gap_at_one_k_point_ev": 1.77, "largest_force_left_ev_angstrom": 0.262, "structure_from_learned_potential": {"lattice_angstrom": [[9.567, 5.524, 0.0], [-9.567, 5.524, 0.0], [0.0, 0.0, 50.561]], "sites_fractional": [["Ga", 0.0014, 0.4977, 0.5462], ["Ga", 0.1735, 0.8342, 0.5577], ["Ga", 0.0047, 0.0025, 0.5544], ["Ga", 0.1725, 0.3332, 0.5546], ["Ga", 0.3421, 0.6678, 0.555], ["Ga", 0.336, 0.162, 0.5543], ["Ga", 0.5, 0.4968, 0.5543], ["Ga", 0.6688, 0.833, 0.5562], ["Ga", 0.5083, 0.0048, 0.5544], ["Ga", 0.6679, 0.3329, 0.5549], ["Ga", 0.8361, 0.6664, 0.5534], ["Ga", 0.8414, 0.1752, 0.557], ["N", 0.1712, 0.6668, 0.543], ["N", 0.3359, 0.9958, 0.5421], ["N", 0.17, 0.167, 0.5417], ["N", 0.337, 0.501, 0.542], ["N", 0.505, 0.8347, 0.5422], ["N", 0.5018, 0.3317, 0.5417], ["N", 0.6673, 0.6645, 0.542], ["N", 0.8351, 0.0035, 0.5433], ["N", 0.6742, 0.1712, 0.5423], ["N", 0.8351, 0.4996, 0.5412], ["N", 0.0067, 0.8328, 0.543], ["N", 0.0082, 0.3344, 0.5408], ["Ga", 0.1699, 0.6698, 0.5031], ["Ga", 0.3336, 0.9994, 0.5038], ["Ga", 0.1671, 0.1665, 0.5034], ["Ga", 0.3338, 0.5001, 0.5034], ["Ga", 0.5015, 0.8339, 0.5037], ["Ga", 0.4998, 0.3329, 0.5035], ["Ga", 0.6659, 0.6667, 0.5036], ["Ga", 0.833, 0.0003, 0.5044], ["Ga", 0.6679, 0.1672, 0.5038], ["Ga", 0.831, 0.4997, 0.5023], ["Ga", 0.0018, 0.8337, 0.504], ["Ga", 0.0006, 0.3304, 0.5023], ["N", 0.0, 0.5, 0.4909], ["N", 0.1667, 0.8333, 0.4909], ["N", 0.0, 0.0, 0.4909], ["N", 0.1667, 0.3333, 0.4909], ["N", 0.3333, 0.6667, 0.4909], ["N", 0.3333, 0.1667, 0.4909], ["N", 0.5, 0.5, 0.4909], ["N", 0.6667, 0.8333, 0.4909], ["N", 0.5, 0.0, 0.4909], ["N", 0.6667, 0.3333, 0.4909], ["N", 0.8333, 0.6667, 0.4909], ["N", 0.8333, 0.1667, 0.4909], ["Ga", 0.0, 0.5, 0.4522], ["Ga", 0.1667, 0.8333, 0.4522], ["Ga", 0.0, 0.0, 0.4522], ["Ga", 0.1667, 0.3333, 0.4522], ["Ga", 0.3333, 0.6667, 0.4522], ["Ga", 0.3333, 0.1667, 0.4522], ["Ga", 0.5, 0.5, 0.4522], ["Ga", 0.6667, 0.8333, 0.4522], ["Ga", 0.5, 0.0, 0.4522], ["Ga", 0.6667, 0.3333, 0.4522], ["Ga", 0.8333, 0.6667, 0.4522], ["Ga", 0.8333, 0.1667, 0.4522], ["N", 0.1667, 0.6667, 0.4395], ["N", 0.3333, 1.0, 0.4395], ["N", 0.1667, 0.1667, 0.4395], ["N", 0.3333, 0.5, 0.4395], ["N", 0.5, 0.8333, 0.4395], ["N", 0.5, 0.3333, 0.4395], ["N", 0.6667, 0.6667, 0.4395], ["N", 0.8333, 1.0, 0.4395], ["N", 0.6667, 0.1667, 0.4395], ["N", 0.8333, 0.5, 0.4395], ["N", 0.0, 0.8333, 0.4395], ["N", 1.0, 0.3333, 0.4395], ["Ga", 0.1667, 0.6667, 0.4008], ["Ga", 0.3333, 1.0, 0.4008], ["Ga", 0.1667, 0.1667, 0.4008], ["Ga", 0.3333, 0.5, 0.4008], ["Ga", 0.5, 0.8333, 0.4008], ["Ga", 0.5, 0.3333, 0.4008], ["Ga", 0.6667, 0.6667, 0.4008], ["Ga", 0.8333, 1.0, 0.4008], ["Ga", 0.6667, 0.1667, 0.4008], ["Ga", 0.8333, 0.5, 0.4008], ["Ga", 0.0, 0.8333, 0.4008], ["Ga", 1.0, 0.3333, 0.4008], ["N", 0.0, 0.5, 0.3882], ["N", 0.1667, 0.8333, 0.3882], ["N", 0.0, 0.0, 0.3882], ["N", 0.1667, 0.3333, 0.3882], ["N", 0.3333, 0.6667, 0.3882], ["N", 0.3333, 0.1667, 0.3882], ["N", 0.5, 0.5, 0.3882], ["N", 0.6667, 0.8333, 0.3882], ["N", 0.5, 0.0, 0.3882], ["N", 0.6667, 0.3333, 0.3882], ["N", 0.8333, 0.6667, 0.3882], ["N", 0.8333, 0.1667, 0.3882], ["Ga", 0.0, 0.5, 0.3495], ["Ga", 0.1667, 0.8333, 0.3495], ["Ga", 0.0, 0.0, 0.3495], ["Ga", 0.1667, 0.3333, 0.3495], ["Ga", 0.3333, 0.6667, 0.3495], ["Ga", 0.3333, 0.1667, 0.3495], ["Ga", 0.5, 0.5, 0.3495], ["Ga", 0.6667, 0.8333, 0.3495], ["Ga", 0.5, 0.0, 0.3495], ["Ga", 0.6667, 0.3333, 0.3495], ["Ga", 0.8333, 0.6667, 0.3495], ["Ga", 0.8333, 0.1667, 0.3495], ["N", 0.1667, 0.6667, 0.3368], ["N", 0.3333, 1.0, 0.3368], ["N", 0.1667, 0.1667, 0.3368], ["N", 0.3333, 0.5, 0.3368], ["N", 0.5, 0.8333, 0.3368], ["N", 0.5, 0.3333, 0.3368], ["N", 0.6667, 0.6667, 0.3368], ["N", 0.8333, 1.0, 0.3368], ["N", 0.6667, 0.1667, 0.3368], ["N", 0.8333, 0.5, 0.3368], ["N", 0.0, 0.8333, 0.3368], ["N", 1.0, 0.3333, 0.3368], ["H", 0.3333, 1.0, 0.3166], ["H", 0.1667, 0.1667, 0.3166], ["H", 0.3333, 0.5, 0.3166], ["H", 0.5, 0.8333, 0.3166], ["H", 0.6667, 0.6667, 0.3166], ["H", 0.6667, 0.1667, 0.3166], ["H", 0.8333, 0.5, 0.3166], ["H", 0.0, 0.8333, 0.3166], ["H", 1.0, 0.3333, 0.3166], ["Ga", 0.002, 0.501, 0.0058], ["Ga", 0.1572, 0.8202, 0.9982], ["Ga", 0.0054, 0.997, 0.997], ["Ga", 0.1632, 0.3303, 0.9979], ["Ga", 0.343, 0.6706, 0.9973], ["Ga", 0.3315, 0.1611, 0.0079], ["Ga", 0.493, 0.4936, 0.9969], ["Ga", 0.667, 0.8353, 0.0082], ["Ga", 0.4952, 0.0041, 0.9976], ["Ga", 0.6721, 0.3345, 0.9987], ["Ga", 0.8256, 0.6651, 0.9993], ["Ga", 0.8257, 0.1567, 0.9974], ["N", 0.1739, 0.6632, 0.0132], ["N", 0.3235, 0.9896, 0.0133], ["N", 0.1658, 0.1664, 0.013], ["N", 0.3314, 0.4978, 0.0113], ["N", 0.501, 0.8408, 0.0129], ["N", 0.5017, 0.332, 0.0118], ["N", 0.6555, 0.6605, 0.0134], ["N", 0.8398, 0.9992, 0.0128], ["N", 0.6646, 0.1661, 0.0121], ["N", 0.8344, 0.5026, 0.013], ["N", 0.9953, 0.828, 0.0123], ["N", 0.9935, 0.3273, 0.0116], ["Ga", 0.1692, 0.6678, 0.0517], ["Ga", 0.3321, 0.9963, 0.0519], ["Ga", 0.1644, 0.1666, 0.0518], ["Ga", 0.3333, 0.5, 0.05], ["Ga", 0.4976, 0.8342, 0.0518], ["Ga", 0.5025, 0.3357, 0.0515], ["Ga", 0.6652, 0.6639, 0.052], ["Ga", 0.8369, 0.0024, 0.0517], ["Ga", 0.6665, 0.1664, 0.0504], ["Ga", 0.8326, 0.5006, 0.0518], ["Ga", 0.9998, 0.8332, 0.0505], ["Ga", 0.9992, 0.3311, 0.0511], ["N", 0.0, 0.5, 0.064], ["N", 0.1667, 0.8333, 0.064], ["N", 0.0, 0.0, 0.064], ["N", 0.1667, 0.3333, 0.064], ["N", 0.3333, 0.6667, 0.064], ["N", 0.3333, 0.1667, 0.064], ["N", 0.5, 0.5, 0.064], ["N", 0.6667, 0.8333, 0.064], ["N", 0.5, 0.0, 0.064], ["N", 0.6667, 0.3333, 0.064], ["N", 0.8333, 0.6667, 0.064], ["N", 0.8333, 0.1667, 0.064], ["Ga", 0.0, 0.5, 0.1027], ["Ga", 0.1667, 0.8333, 0.1027], ["Ga", 0.0, 0.0, 0.1027], ["Ga", 0.1667, 0.3333, 0.1027], ["Ga", 0.3333, 0.6667, 0.1027], ["Ga", 0.3333, 0.1667, 0.1027], ["Ga", 0.5, 0.5, 0.1027], ["Ga", 0.6667, 0.8333, 0.1027], ["Ga", 0.5, 0.0, 0.1027], ["Ga", 0.6667, 0.3333, 0.1027], ["Ga", 0.8333, 0.6667, 0.1027], ["Ga", 0.8333, 0.1667, 0.1027], ["N", 0.1667, 0.6667, 0.1154], ["N", 0.3333, 1.0, 0.1154], ["N", 0.1667, 0.1667, 0.1154], ["N", 0.3333, 0.5, 0.1154], ["N", 0.5, 0.8333, 0.1154], ["N", 0.5, 0.3333, 0.1154], ["N", 0.6667, 0.6667, 0.1154], ["N", 0.8333, 1.0, 0.1154], ["N", 0.6667, 0.1667, 0.1154], ["N", 0.8333, 0.5, 0.1154], ["N", 0.0, 0.8333, 0.1154], ["N", 1.0, 0.3333, 0.1154], ["Ga", 0.1667, 0.6667, 0.1541], ["Ga", 0.3333, 1.0, 0.1541], ["Ga", 0.1667, 0.1667, 0.1541], ["Ga", 0.3333, 0.5, 0.1541], ["Ga", 0.5, 0.8333, 0.1541], ["Ga", 0.5, 0.3333, 0.1541], ["Ga", 0.6667, 0.6667, 0.1541], ["Ga", 0.8333, 1.0, 0.1541], ["Ga", 0.6667, 0.1667, 0.1541], ["Ga", 0.8333, 0.5, 0.1541], ["Ga", 0.0, 0.8333, 0.1541], ["Ga", 1.0, 0.3333, 0.1541], ["N", 0.0, 0.5, 0.1668], ["N", 0.1667, 0.8333, 0.1668], ["N", 0.0, 0.0, 0.1668], ["N", 0.1667, 0.3333, 0.1668], ["N", 0.3333, 0.6667, 0.1668], ["N", 0.3333, 0.1667, 0.1668], ["N", 0.5, 0.5, 0.1668], ["N", 0.6667, 0.8333, 0.1668], ["N", 0.5, 0.0, 0.1668], ["N", 0.6667, 0.3333, 0.1668], ["N", 0.8333, 0.6667, 0.1668], ["N", 0.8333, 0.1667, 0.1668], ["Ga", 0.0, 0.5, 0.2055], ["Ga", 0.1667, 0.8333, 0.2055], ["Ga", 0.0, 0.0, 0.2055], ["Ga", 0.1667, 0.3333, 0.2055], ["Ga", 0.3333, 0.6667, 0.2055], ["Ga", 0.3333, 0.1667, 0.2055], ["Ga", 0.5, 0.5, 0.2055], ["Ga", 0.6667, 0.8333, 0.2055], ["Ga", 0.5, 0.0, 0.2055], ["Ga", 0.6667, 0.3333, 0.2055], ["Ga", 0.8333, 0.6667, 0.2055], ["Ga", 0.8333, 0.1667, 0.2055], ["N", 0.1667, 0.6667, 0.2181], ["N", 0.3333, 1.0, 0.2181], ["N", 0.1667, 0.1667, 0.2181], ["N", 0.3333, 0.5, 0.2181], ["N", 0.5, 0.8333, 0.2181], ["N", 0.5, 0.3333, 0.2181], ["N", 0.6667, 0.6667, 0.2181], ["N", 0.8333, 1.0, 0.2181], ["N", 0.6667, 0.1667, 0.2181], ["N", 0.8333, 0.5, 0.2181], ["N", 0.0, 0.8333, 0.2181], ["N", 1.0, 0.3333, 0.2181], ["H", 0.3333, 1.0, 0.2383], ["H", 0.1667, 0.1667, 0.2383], ["H", 0.3333, 0.5, 0.2383], ["H", 0.5, 0.8333, 0.2383], ["H", 0.6667, 0.6667, 0.2383], ["H", 0.6667, 0.1667, 0.2383], ["H", 0.8333, 0.5, 0.2383], ["H", 0.0, 0.8333, 0.2383], ["H", 1.0, 0.3333, 0.2383], ["O", 0.52, 0.0093, 0.5904], ["Sr", 0.504, 0.6565, 0.6291], ["O", 0.2946, 0.9417, 0.8372], ["O", 0.8441, 0.2417, 0.8999], ["O", 0.8131, 0.9569, 0.7166], ["O", 0.9732, 0.749, 0.8806], ["O", 0.4523, 0.7234, 0.7286], ["O", 0.1067, 0.4872, 0.7031], ["Sr", 0.9935, 0.1613, 0.6211], ["O", 0.7565, 0.7473, 0.7598], ["O", 0.0348, 0.2268, 0.6739], ["O", 0.838, 0.9578, 0.8492], ["O", 0.5322, 0.2121, 0.7395], ["Ga", 0.023, 0.0406, 0.8397], ["Sr", 0.8062, 0.0168, 0.8032], ["Sr", 0.6524, 0.1681, 0.9363], ["O", 0.2428, 0.5089, 0.6526], ["Sr", 0.6377, 0.3019, 0.6973], ["Sr", 0.4827, 0.9755, 0.8081], ["O", 0.1878, 0.3413, 0.5912], ["O", 0.7049, 0.3658, 0.9632], ["Sr", 0.9678, 0.1457, 0.9315], ["O", 0.5201, 0.2879, 0.9191], ["O", 0.3502, 0.6773, 0.5916], ["Sr", 0.277, 0.0412, 0.746], ["Sr", 0.3018, 0.3337, 0.6808], ["Ga", 0.9558, 0.4835, 0.7217], ["O", 0.483, 0.4681, 0.9601], ["O", 0.8219, 0.6574, 0.5902], ["O", 0.2117, 0.6467, 0.8994], ["O", 0.0282, 0.9254, 0.812], ["Ga", 0.214, 0.9748, 0.8083], ["Ga", 0.4498, 0.6216, 0.8288], ["Sr", 0.8892, 0.6324, 0.6557], ["O", 0.2405, 0.2531, 0.7325], ["Ga", 0.0624, 0.4056, 0.669], ["Sr", 0.1215, 0.5096, 0.6109], ["O", 0.5286, 0.4478, 0.7026], ["Sr", 0.6371, 0.6922, 0.7088], ["O", 0.4858, 0.4705, 0.592], ["Ga", 0.0592, 0.9388, 0.8906], ["O", 0.2218, 0.3205, 0.9052], ["Sr", 0.1746, 0.9752, 0.6282], ["O", 0.7026, 0.5739, 0.9144], ["Ga", 0.3888, 0.7219, 0.8838], ["O", 0.5488, 0.5572, 0.8478], ["O", 0.3244, 0.1567, 0.7941], ["Sr", 0.468, 0.3864, 0.7465], ["Sr", 0.5497, 0.7377, 0.7725], ["O", 0.1245, 0.7536, 0.9649], ["Sr", 0.0076, 0.2213, 0.7233], ["O", 0.2088, 0.9766, 0.9129], ["Sr", 0.3235, 0.7136, 0.6859], ["Sr", 0.2401, 0.6936, 0.7535], ["O", 0.9972, 0.9888, 0.5904], ["Sr", 0.9293, 0.6911, 0.78], ["Sr", 0.6221, 0.7306, 0.9426], ["O", 0.3263, 0.1528, 0.59], ["O", 0.9034, 0.9289, 0.9077], ["O", 0.8254, 0.2946, 0.7221], ["Ga", 0.8897, 0.9211, 0.7463], ["Sr", 0.28, 0.1904, 0.9409], ["O", 0.5838, 0.793, 0.672], ["O", 0.9373, 0.4581, 0.8491], ["Sr", 0.6044, 0.9941, 0.723], ["Ga", 0.0605, 0.7966, 0.7079], ["O", 0.9121, 0.6036, 0.7035], ["Ga", 0.8396, 0.8289, 0.6033], ["O", 0.2342, 0.8236, 0.7172], ["O", 0.4747, 0.9184, 0.8855], ["O", 0.7712, 0.6546, 0.9653], ["O", 0.9595, 0.0858, 0.7649], ["Sr", 0.0952, 0.3608, 0.8667], ["Sr", 0.7342, 0.266, 0.7682], ["O", 0.2552, 0.2242, 0.6373], ["O", 0.8838, 0.2431, 0.5906], ["Sr", 0.9651, 0.7815, 0.9376], ["O", 0.0239, 0.8728, 0.7377], ["Ga", 0.6283, 0.4516, 0.9431], ["O", 0.1514, 0.3143, 0.9627], ["O", 0.0563, 0.2113, 0.827], ["O", 0.6209, 0.3034, 0.8556], ["O", 0.7577, 0.0353, 0.639], ["Sr", 0.1313, 0.7042, 0.8564], ["Ga", 0.5916, 0.9506, 0.6571], ["Sr", 0.7159, 0.0687, 0.8673], ["O", 0.7254, 0.1731, 0.8195], ["O", 0.4118, 0.846, 0.6393], ["O", 0.5751, 0.078, 0.6772], ["O", 0.496, 0.6674, 0.9025], ["Ga", 0.6615, 0.499, 0.6051], ["O", 0.2269, 0.8585, 0.7824], ["Ga", 0.3225, 0.3005, 0.6051], ["O", 0.398, 0.6999, 0.9628], ["Sr", 0.7494, 0.7447, 0.8745], ["Sr", 0.4639, 0.4386, 0.8901], ["O", 0.0403, 0.0041, 0.9623], ["Sr", 0.2522, 0.5061, 0.9336], ["Sr", 0.3864, 0.0855, 0.8765], ["O", 0.946, 0.4335, 0.6463], ["O", 0.6794, 0.359, 0.5907], ["O", 0.7434, 0.4393, 0.8012], ["Sr", 0.3106, 0.8429, 0.9345], ["O", 0.91, 0.8465, 0.6355], ["O", 0.7912, 0.1073, 0.9632], ["Sr", 0.8862, 0.9687, 0.6722], ["O", 0.1982, 0.8195, 0.5943], ["O", 0.6504, 0.5318, 0.6392], ["Ga", 0.7722, 0.3516, 0.8309], ["O", 0.3128, 0.6124, 0.8519], ["Sr", 0.6997, 0.2023, 0.6205], ["Ga", 0.3778, 0.8497, 0.6042], ["Sr", 0.5156, 0.3742, 0.8188], ["O", 0.1532, 0.0705, 0.8647], ["O", 0.6223, 0.9944, 0.7695], ["O", 0.5474, 0.8047, 0.8172], ["O", 0.0598, 0.8687, 0.6757], ["O", 0.4003, 0.5064, 0.7968], ["O", 0.4597, 0.0266, 0.9637], ["Sr", 0.1766, 0.259, 0.7869], ["O", 0.9952, 0.5346, 0.7564], ["Sr", 0.8063, 0.4411, 0.8898], ["O", 0.6722, 0.8063, 0.5922]]}, "structure_after_r2scan": {"lattice_angstrom": [[9.567, 5.524, 0.0], [-9.567, 5.524, 0.0], [0.0, 0.0, 50.561]], "sites_fractional": [["Ga", 0.9993, 0.498, 0.5466], ["Ga", 0.1706, 0.8352, 0.5577], ["Ga", 0.0031, 0.0038, 0.5546], ["Ga", 0.1702, 0.3342, 0.5548], ["Ga", 0.3403, 0.6692, 0.5553], ["Ga", 0.3343, 0.1633, 0.5549], ["Ga", 0.4979, 0.4977, 0.5546], ["Ga", 0.6667, 0.8338, 0.5563], ["Ga", 0.5065, 0.006, 0.5549], ["Ga", 0.6656, 0.334, 0.5551], ["Ga", 0.8342, 0.6673, 0.5539], ["Ga", 0.8392, 0.1765, 0.5573], ["N", 0.1692, 0.6677, 0.543], ["N", 0.3342, 0.9972, 0.5423], ["N", 0.1687, 0.1683, 0.5418], ["N", 0.3353, 0.5022, 0.5421], ["N", 0.5034, 0.836, 0.5424], ["N", 0.4997, 0.3328, 0.5418], ["N", 0.6657, 0.6653, 0.5422], ["N", 0.8333, 0.0044, 0.5434], ["N", 0.672, 0.1723, 0.5425], ["N", 0.8334, 0.5008, 0.5414], ["N", 0.0042, 0.8337, 0.543], ["N", 0.0062, 0.3348, 0.5409], ["Ga", 0.1697, 0.6698, 0.5033], ["Ga", 0.3335, 0.9998, 0.504], ["Ga", 0.1671, 0.1668, 0.5036], ["Ga", 0.3337, 0.5003, 0.5037], ["Ga", 0.5014, 0.8343, 0.5039], ["Ga", 0.4995, 0.333, 0.5037], ["Ga", 0.6657, 0.6667, 0.5038], ["Ga", 0.8327, 0.0006, 0.5046], ["Ga", 0.6676, 0.1672, 0.504], ["Ga", 0.8308, 0.4999, 0.5025], ["Ga", 0.0015, 0.8339, 0.5041], ["Ga", 0.0005, 0.3306, 0.5025], ["N", 0.0, 0.5, 0.4909], ["N", 0.1667, 0.8333, 0.4909], ["N", 0.0, 0.0, 0.4909], ["N", 0.1667, 0.3333, 0.4909], ["N", 0.3333, 0.6667, 0.4909], ["N", 0.3333, 0.1667, 0.4909], ["N", 0.5, 0.5, 0.4909], ["N", 0.6667, 0.8333, 0.4909], ["N", 0.5, 0.0, 0.4909], ["N", 0.6667, 0.3333, 0.4909], ["N", 0.8333, 0.6667, 0.4909], ["N", 0.8333, 0.1667, 0.4909], ["Ga", 0.0, 0.5, 0.4522], ["Ga", 0.1667, 0.8333, 0.4522], ["Ga", 0.0, 0.0, 0.4522], ["Ga", 0.1667, 0.3333, 0.4522], ["Ga", 0.3333, 0.6667, 0.4522], ["Ga", 0.3333, 0.1667, 0.4522], ["Ga", 0.5, 0.5, 0.4522], ["Ga", 0.6667, 0.8333, 0.4522], ["Ga", 0.5, 0.0, 0.4522], ["Ga", 0.6667, 0.3333, 0.4522], ["Ga", 0.8333, 0.6667, 0.4522], ["Ga", 0.8333, 0.1667, 0.4522], ["N", 0.1667, 0.6667, 0.4395], ["N", 0.3333, 1.0, 0.4395], ["N", 0.1667, 0.1667, 0.4395], ["N", 0.3333, 0.5, 0.4395], ["N", 0.5, 0.8333, 0.4395], ["N", 0.5, 0.3333, 0.4395], ["N", 0.6667, 0.6667, 0.4395], ["N", 0.8333, 1.0, 0.4395], ["N", 0.6667, 0.1667, 0.4395], ["N", 0.8333, 0.5, 0.4395], ["N", 0.0, 0.8333, 0.4395], ["N", 1.0, 0.3333, 0.4395], ["Ga", 0.1667, 0.6667, 0.4008], ["Ga", 0.3333, 1.0, 0.4008], ["Ga", 0.1667, 0.1667, 0.4008], ["Ga", 0.3333, 0.5, 0.4008], ["Ga", 0.5, 0.8333, 0.4008], ["Ga", 0.5, 0.3333, 0.4008], ["Ga", 0.6667, 0.6667, 0.4008], ["Ga", 0.8333, 1.0, 0.4008], ["Ga", 0.6667, 0.1667, 0.4008], ["Ga", 0.8333, 0.5, 0.4008], ["Ga", 0.0, 0.8333, 0.4008], ["Ga", 1.0, 0.3333, 0.4008], ["N", 0.0, 0.5, 0.3882], ["N", 0.1667, 0.8333, 0.3882], ["N", 0.0, 0.0, 0.3882], ["N", 0.1667, 0.3333, 0.3882], ["N", 0.3333, 0.6667, 0.3882], ["N", 0.3333, 0.1667, 0.3882], ["N", 0.5, 0.5, 0.3882], ["N", 0.6667, 0.8333, 0.3882], ["N", 0.5, 0.0, 0.3882], ["N", 0.6667, 0.3333, 0.3882], ["N", 0.8333, 0.6667, 0.3882], ["N", 0.8333, 0.1667, 0.3882], ["Ga", 0.0, 0.5, 0.3495], ["Ga", 0.1667, 0.8333, 0.3495], ["Ga", 0.0, 0.0, 0.3495], ["Ga", 0.1667, 0.3333, 0.3495], ["Ga", 0.3333, 0.6667, 0.3495], ["Ga", 0.3333, 0.1667, 0.3495], ["Ga", 0.5, 0.5, 0.3495], ["Ga", 0.6667, 0.8333, 0.3495], ["Ga", 0.5, 0.0, 0.3495], ["Ga", 0.6667, 0.3333, 0.3495], ["Ga", 0.8333, 0.6667, 0.3495], ["Ga", 0.8333, 0.1667, 0.3495], ["N", 0.1667, 0.6667, 0.3368], ["N", 0.3333, 1.0, 0.3368], ["N", 0.1667, 0.1667, 0.3368], ["N", 0.3333, 0.5, 0.3368], ["N", 0.5, 0.8333, 0.3368], ["N", 0.5, 0.3333, 0.3368], ["N", 0.6667, 0.6667, 0.3368], ["N", 0.8333, 1.0, 0.3368], ["N", 0.6667, 0.1667, 0.3368], ["N", 0.8333, 0.5, 0.3368], ["N", 0.0, 0.8333, 0.3368], ["N", 1.0, 0.3333, 0.3368], ["H", 0.3333, 1.0, 0.3166], ["H", 0.1667, 0.1667, 0.3166], ["H", 0.3333, 0.5, 0.3166], ["H", 0.5, 0.8333, 0.3166], ["H", 0.6667, 0.6667, 0.3166], ["H", 0.6667, 0.1667, 0.3166], ["H", 0.8333, 0.5, 0.3166], ["H", 0.0, 0.8333, 0.3166], ["H", 1.0, 0.3333, 0.3166], ["Ga", 0.001, 0.5053, 0.0049], ["Ga", 0.1537, 0.8195, 0.9986], ["Ga", 0.0039, 0.0011, 0.9971], ["Ga", 0.1606, 0.3325, 0.9978], ["Ga", 0.3424, 0.6712, 0.9974], ["Ga", 0.3293, 0.1581, 0.0072], ["Ga", 0.4898, 0.4918, 0.9991], ["Ga", 0.6806, 0.8283, 0.0026], ["Ga", 0.4972, 0.0013, 0.9973], ["Ga", 0.6698, 0.3373, 0.9987], ["Ga", 0.823, 0.6789, 0.0013], ["Ga", 0.8241, 0.1584, 0.9978], ["N", 0.1737, 0.6651, 0.0132], ["N", 0.3243, 0.9879, 0.013], ["N", 0.1673, 0.1702, 0.0129], ["N", 0.3279, 0.498, 0.0117], ["N", 0.5114, 0.8393, 0.011], ["N", 0.4988, 0.329, 0.0122], ["N", 0.6493, 0.6506, 0.016], ["N", 0.8399, 0.0023, 0.0127], ["N", 0.6632, 0.169, 0.0119], ["N", 0.8333, 0.5093, 0.0119], ["N", 0.9985, 0.8347, 0.0132], ["N", 0.9916, 0.3308, 0.0117], ["Ga", 0.1694, 0.6677, 0.0516], ["Ga", 0.3322, 0.9961, 0.0516], ["Ga", 0.1645, 0.1671, 0.0515], ["Ga", 0.333, 0.5003, 0.0502], ["Ga", 0.5014, 0.8345, 0.0502], ["Ga", 0.5017, 0.3351, 0.0515], ["Ga", 0.6642, 0.6645, 0.053], ["Ga", 0.8351, 0.001, 0.0511], ["Ga", 0.6663, 0.1666, 0.0503], ["Ga", 0.8324, 0.5016, 0.0513], ["Ga", 0.0005, 0.8346, 0.051], ["Ga", 0.9987, 0.3314, 0.0509], ["N", 0.0, 0.5, 0.064], ["N", 0.1667, 0.8333, 0.064], ["N", 0.0, 0.0, 0.064], ["N", 0.1667, 0.3333, 0.064], ["N", 0.3333, 0.6667, 0.064], ["N", 0.3333, 0.1667, 0.064], ["N", 0.5, 0.5, 0.064], ["N", 0.6667, 0.8333, 0.064], ["N", 0.5, 0.0, 0.064], ["N", 0.6667, 0.3333, 0.064], ["N", 0.8333, 0.6667, 0.064], ["N", 0.8333, 0.1667, 0.064], ["Ga", 0.0, 0.5, 0.1027], ["Ga", 0.1667, 0.8333, 0.1027], ["Ga", 0.0, 0.0, 0.1027], ["Ga", 0.1667, 0.3333, 0.1027], ["Ga", 0.3333, 0.6667, 0.1027], ["Ga", 0.3333, 0.1667, 0.1027], ["Ga", 0.5, 0.5, 0.1027], ["Ga", 0.6667, 0.8333, 0.1027], ["Ga", 0.5, 0.0, 0.1027], ["Ga", 0.6667, 0.3333, 0.1027], ["Ga", 0.8333, 0.6667, 0.1027], ["Ga", 0.8333, 0.1667, 0.1027], ["N", 0.1667, 0.6667, 0.1154], ["N", 0.3333, 1.0, 0.1154], ["N", 0.1667, 0.1667, 0.1154], ["N", 0.3333, 0.5, 0.1154], ["N", 0.5, 0.8333, 0.1154], ["N", 0.5, 0.3333, 0.1154], ["N", 0.6667, 0.6667, 0.1154], ["N", 0.8333, 1.0, 0.1154], ["N", 0.6667, 0.1667, 0.1154], ["N", 0.8333, 0.5, 0.1154], ["N", 0.0, 0.8333, 0.1154], ["N", 1.0, 0.3333, 0.1154], ["Ga", 0.1667, 0.6667, 0.1541], ["Ga", 0.3333, 1.0, 0.1541], ["Ga", 0.1667, 0.1667, 0.1541], ["Ga", 0.3333, 0.5, 0.1541], ["Ga", 0.5, 0.8333, 0.1541], ["Ga", 0.5, 0.3333, 0.1541], ["Ga", 0.6667, 0.6667, 0.1541], ["Ga", 0.8333, 1.0, 0.1541], ["Ga", 0.6667, 0.1667, 0.1541], ["Ga", 0.8333, 0.5, 0.1541], ["Ga", 0.0, 0.8333, 0.1541], ["Ga", 1.0, 0.3333, 0.1541], ["N", 0.0, 0.5, 0.1668], ["N", 0.1667, 0.8333, 0.1668], ["N", 0.0, 0.0, 0.1668], ["N", 0.1667, 0.3333, 0.1668], ["N", 0.3333, 0.6667, 0.1668], ["N", 0.3333, 0.1667, 0.1668], ["N", 0.5, 0.5, 0.1668], ["N", 0.6667, 0.8333, 0.1668], ["N", 0.5, 0.0, 0.1668], ["N", 0.6667, 0.3333, 0.1668], ["N", 0.8333, 0.6667, 0.1668], ["N", 0.8333, 0.1667, 0.1668], ["Ga", 0.0, 0.5, 0.2055], ["Ga", 0.1667, 0.8333, 0.2055], ["Ga", 0.0, 0.0, 0.2055], ["Ga", 0.1667, 0.3333, 0.2055], ["Ga", 0.3333, 0.6667, 0.2055], ["Ga", 0.3333, 0.1667, 0.2055], ["Ga", 0.5, 0.5, 0.2055], ["Ga", 0.6667, 0.8333, 0.2055], ["Ga", 0.5, 0.0, 0.2055], ["Ga", 0.6667, 0.3333, 0.2055], ["Ga", 0.8333, 0.6667, 0.2055], ["Ga", 0.8333, 0.1667, 0.2055], ["N", 0.1667, 0.6667, 0.2181], ["N", 0.3333, 1.0, 0.2181], ["N", 0.1667, 0.1667, 0.2181], ["N", 0.3333, 0.5, 0.2181], ["N", 0.5, 0.8333, 0.2181], ["N", 0.5, 0.3333, 0.2181], ["N", 0.6667, 0.6667, 0.2181], ["N", 0.8333, 1.0, 0.2181], ["N", 0.6667, 0.1667, 0.2181], ["N", 0.8333, 0.5, 0.2181], ["N", 0.0, 0.8333, 0.2181], ["N", 1.0, 0.3333, 0.2181], ["H", 0.3333, 1.0, 0.2383], ["H", 0.1667, 0.1667, 0.2383], ["H", 0.3333, 0.5, 0.2383], ["H", 0.5, 0.8333, 0.2383], ["H", 0.6667, 0.6667, 0.2383], ["H", 0.6667, 0.1667, 0.2383], ["H", 0.8333, 0.5, 0.2383], ["H", 0.0, 0.8333, 0.2383], ["H", 1.0, 0.3333, 0.2383], ["O", 0.5147, 0.0124, 0.5909], ["Sr", 0.4972, 0.6612, 0.6298], ["O", 0.2806, 0.9511, 0.8375], ["O", 0.8386, 0.2561, 0.8999], ["O", 0.7977, 0.9644, 0.7167], ["O", 0.9473, 0.7456, 0.8803], ["O", 0.4373, 0.7295, 0.7288], ["O", 0.0898, 0.4932, 0.7029], ["Sr", 0.9855, 0.1628, 0.6215], ["O", 0.7425, 0.7564, 0.7602], ["O", 0.0215, 0.2317, 0.6738], ["O", 0.8222, 0.9676, 0.8498], ["O", 0.5154, 0.2178, 0.7395], ["Ga", 0.0075, 0.0477, 0.8403], ["Sr", 0.7894, 0.0224, 0.8034], ["Sr", 0.6471, 0.173, 0.936], ["O", 0.2318, 0.5129, 0.653], ["Sr", 0.619, 0.3071, 0.6969], ["Sr", 0.4666, 0.9812, 0.8079], ["O", 0.1818, 0.3435, 0.5914], ["O", 0.6982, 0.3791, 0.963], ["Sr", 0.9568, 0.1514, 0.9307], ["O", 0.4971, 0.2835, 0.9185], ["O", 0.3459, 0.6812, 0.5918], ["Sr", 0.2621, 0.0473, 0.7466], ["Sr", 0.286, 0.336, 0.6816], ["Ga", 0.9384, 0.4899, 0.7214], ["O", 0.4844, 0.4763, 0.9622], ["O", 0.8191, 0.66, 0.5907], ["O", 0.1961, 0.6586, 0.8986], ["O", 0.0112, 0.9307, 0.8128], ["Ga", 0.1971, 0.9817, 0.8087], ["Ga", 0.432, 0.6291, 0.8283], ["Sr", 0.8852, 0.6402, 0.6555], ["O", 0.2238, 0.2602, 0.7331], ["Ga", 0.0504, 0.4111, 0.669], ["Sr", 0.1167, 0.514, 0.6111], ["O", 0.5116, 0.4535, 0.7029], ["Sr", 0.623, 0.6984, 0.7094], ["O", 0.4814, 0.4741, 0.5923], ["Ga", 0.0364, 0.9344, 0.8909], ["O", 0.2067, 0.3289, 0.9045], ["Sr", 0.169, 0.9794, 0.6292], ["O", 0.6927, 0.5818, 0.9187], ["Ga", 0.3724, 0.7311, 0.8829], ["O", 0.5288, 0.5621, 0.8474], ["O", 0.3065, 0.1626, 0.7942], ["Sr", 0.4522, 0.3928, 0.7468], ["Sr", 0.5349, 0.7457, 0.7724], ["O", 0.099, 0.7449, 0.9658], ["Sr", 0.991, 0.2279, 0.7233], ["O", 0.1852, 0.9738, 0.9134], ["Sr", 0.3105, 0.7184, 0.6869], ["Sr", 0.2223, 0.6962, 0.7543], ["O", 0.9932, 0.9918, 0.5905], ["Sr", 0.912, 0.6971, 0.7803], ["Sr", 0.5956, 0.7332, 0.9412], ["O", 0.3231, 0.1575, 0.5906], ["O", 0.8835, 0.9291, 0.9085], ["O", 0.8077, 0.3013, 0.7216], ["Ga", 0.8752, 0.9291, 0.7463], ["Sr", 0.26, 0.195, 0.9399], ["O", 0.5719, 0.7981, 0.6722], ["O", 0.9224, 0.4673, 0.8485], ["Sr", 0.5899, 0.0035, 0.7233], ["Ga", 0.0491, 0.8046, 0.7082], ["O", 0.898, 0.6132, 0.7035], ["Ga", 0.8359, 0.832, 0.6034], ["O", 0.2203, 0.8284, 0.7181], ["O", 0.4643, 0.9275, 0.8867], ["O", 0.7724, 0.7692, 0.9735], ["O", 0.943, 0.0931, 0.7651], ["Sr", 0.0778, 0.3709, 0.866], ["Sr", 0.7197, 0.2742, 0.7681], ["O", 0.2492, 0.2297, 0.6377], ["O", 0.8789, 0.2471, 0.5907], ["Sr", 0.9413, 0.7909, 0.9402], ["O", 0.0098, 0.8819, 0.7375], ["Ga", 0.5986, 0.4344, 0.9418], ["O", 0.1428, 0.3229, 0.9625], ["O", 0.0435, 0.219, 0.8276], ["O", 0.6082, 0.3177, 0.8564], ["O", 0.7469, 0.0381, 0.6393], ["Sr", 0.1135, 0.7137, 0.8551], ["Ga", 0.5794, 0.9551, 0.657], ["Sr", 0.7026, 0.0831, 0.8669], ["O", 0.7081, 0.1803, 0.8201], ["O", 0.3989, 0.8478, 0.6396], ["O", 0.5641, 0.0848, 0.6765], ["O", 0.4775, 0.6694, 0.9002], ["Ga", 0.6564, 0.5016, 0.6054], ["O", 0.2085, 0.8623, 0.7832], ["Ga", 0.3169, 0.3041, 0.6055], ["O", 0.3738, 0.6956, 0.9619], ["Sr", 0.728, 0.7537, 0.8739], ["Sr", 0.4451, 0.4427, 0.8888], ["O", 0.0525, 0.0207, 0.9629], ["Sr", 0.2232, 0.5102, 0.9324], ["Sr", 0.3685, 0.0884, 0.8772], ["O", 0.9359, 0.4382, 0.6459], ["O", 0.6731, 0.3614, 0.5908], ["O", 0.7261, 0.4457, 0.8011], ["Sr", 0.2893, 0.8463, 0.935], ["O", 0.9025, 0.8542, 0.6359], ["O", 0.7887, 0.1189, 0.9632], ["Sr", 0.8734, 0.9729, 0.6727], ["O", 0.1909, 0.8215, 0.5943], ["O", 0.6458, 0.5333, 0.6395], ["Ga", 0.7552, 0.36, 0.8309], ["O", 0.2954, 0.6243, 0.851], ["Sr", 0.6988, 0.213, 0.6219], ["Ga", 0.3705, 0.8531, 0.6043], ["Sr", 0.4975, 0.3792, 0.8186], ["O", 0.1324, 0.0703, 0.8659], ["O", 0.6068, 0.0019, 0.7698], ["O", 0.536, 0.8129, 0.8175], ["O", 0.0563, 0.8778, 0.6757], ["O", 0.3824, 0.515, 0.7965], ["O", 0.4586, 0.0239, 0.9636], ["Sr", 0.1601, 0.2673, 0.7867], ["O", 0.9759, 0.5385, 0.7562], ["Sr", 0.8026, 0.462, 0.8896], ["O", 0.6686, 0.8092, 0.5923]]}, "definitions": "The barrier for holes is the channel's valence edge less the insulator's, and that for electrons is the insulator's conduction edge less the channel's. By our own rule, the glass's valence edge passes over one filled level for every 20 anions, which in oxides usually puts it 0.2 to 0.7 eV under the highest, and with nitrogen can put it further. Its conduction edge passes over up to as many empty levels that are spread over fewer than ten atoms.", "run_times": ["r²SCAN and HSE06 on the channel's crystal (4 atoms): 11 s on 16 vCPUs (Intel Xeon).", "melt, quench and vibrations of the glass with PET-MAD, 6 runs (101 atoms): 929 to 975 s each on 4 vCPUs (Intel Xeon).", "r²SCAN relaxation of the glass in the DFT code, 6 runs (101 atoms): 271 to 948 s each on 16 vCPUs (Intel Xeon).", "levels of the glass in the DFT code, once with HSE06 and twice with dielectric-dependent PBE0, 6 runs (101 atoms): 390 to 1,043 s each on 16 vCPUs (Intel Xeon).", "melt and quench of the insulator on the channel with PET-MAD, 10 runs (291 atoms): 673 to 2,054 s each on 16 vCPUs (AMD EPYC, Intel Xeon).", "r²SCAN relaxation of the stack in the DFT code, 10 runs (381 atoms): 412 to 1,429 s each on 16 vCPUs (AMD EPYC, Intel Xeon)."]}